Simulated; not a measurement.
{"material": "amorphous SiO₂/largely crystalline HfO₂ with an oxide layer of 75% P and 25% Sr", "family": "dipole layers between amorphous silica and largely crystalline hafnia", "design": {"dopant": "Sr", "codopant": "P", "share": 75}, "added_cations_1e14_per_cm2": {"P": 5.44, "Sr": 1.81}, "method": "Learned potentials made this structure. NEP89 quenched the two films, and PET-MAD relaxed them, and then, with every mass set to 25 u, melted the middle of the stack at 5000 K, held it at 3200 K for 4.5 ps, cooled it to 1400 K in 9 ps and then to 100 K, and relaxed it. r²SCAN at 500 eV (PAW, Γ point, dipole correction) then relaxed it for up to 12 steps, towards 0.12 eV/Å. Atoms tagged 0 stayed where the potentials put them, and those tagged 2 moved as one body. The undoped stacks' and crystalline oxides' values were calculated beforehand in the DFT code, with the same PAW files. A threshold shift is the vacuum step of a blank, which is the same stack with a layer of HfO₂, less this stack's. In trials with P alone, no chain of bonds joined the silica to the hafnia in 3 of 16 cells. The shift of such a cell is that of two separate faces with the oxide between them, and not of a bonded gate stack.", "check_against_measurements": "This method missed its check: for six elements, differences between mean shifts were 0.32 V off, where 0.25 was allowed and predicting no change gives 0.44. That supports a large change's direction, and not its size. The other quantities are unchecked. No measured shift was compared for P. Measured with Sr alone, in other stacks: the most negative of five caps of unknown dose (Kirsch et al., Applied Physics Letters, 2008), whose shifts were 0.25 to 0.6 V in size (Sivasubramani et al., VLSI Symposium 2007).", "limits": "There is no silicon channel, gate metal or fixed charge, and the layer was put at the interface by hand. The potentials have no explicit long-range electrostatics. PET-MAD's energies favour large dipoles more than r²SCAN's do, so it probably exaggerates differences between layers. The slab's free faces can set its gap. The melt's height is fixed by an assumed volume for each oxide, which the added thickness mostly repeats.", "note": "This is one small glass. Its step scatters from glass to glass by 0.6 to 1.2 V, depending on the layer, so only the mean of many is a prediction. A state's shares are as the DFT code divides it among the atoms, and another division would give other shares.", "zero_of_the_shifts": "The blank only adds HfO₂ to HfO₂, which should shift nothing, yet its vacuum step lies 0.26 ± 0.05 V from that of the stack with no layer, for an unknown cause. So the zero of these shifts is unsure by about that much, and those from the blank were mostly more negative than the measured ones.", "threshold_shift_of_all_cells_V": {"mean": -0.526, "standard_error": 0.096, "cells": 126, "mean_from_the_stack_with_no_layer": -0.262}, "r2SCAN": {"vacuum_step_hafnia_less_silica_eV": -2.169, "slab_gap_eV": 3.926, "highest_filled_state_shares": {"O": 0.95, "Si": 0.05, "Hf": 0.0, "P": 0.0, "Sr": 0.0}, "lowest_empty_state_shares": {"O": 0.39, "Si": 0.0, "Hf": 0.61, "P": 0.0, "Sr": 0.0}, "threshold_shift_V": 1.115, "largest_force_left_eV_per_angstrom": 0.124, "dopants": {"P": {"effective_coordination_number": 3.79, "oxygen_bond_angstrom": 1.53, "share_of_its_oxygens_on_Si": 0.05, "share_of_its_oxygens_on_Hf": 0.73}, "Sr": {"effective_coordination_number": 5.3, "oxygen_bond_angstrom": 2.521, "share_of_its_oxygens_on_Si": 0.17, "share_of_its_oxygens_on_Hf": 0.67}}, "Si_O_Si_bridges": 47, "oxygens_on_one_Si": 3, "O_O_bonds": 0}, "structure_from_the_learned_potentials": {"cell_angstrom": [10.5, 10.5, 30.0], "elements": "O Si O O O Si Si Si Si O O Si O O Si O O Si O O O Si O O O O O Si Si Si O O O O O Si O Si O Si O O O Si Si O O O Si Si O O Si O Si O O O O O O Si O O Si O O O O O O Si Hf O O Hf O Hf O Hf O O Hf O Hf O O O O O Hf Hf Hf O O Hf O O O Hf O Hf O Hf O O O O Hf Hf Hf Hf O Hf O O O Hf O O O O O Hf O Hf O O O O Hf O O O O Hf O O O O O Hf O O O P P P O O P O O O O O P O O O O O Sr O O Sr O O P", "tags": "0001011010000111101011011110001101000101110000011001111010000110010101112222112111222211111122212211222211112211122221122121221111122111212222111111111111111111111111111", "positions_angstrom": [[9.705, 2.914, 5.283], [5.353, 4.503, 6.694], [2.316, 9.972, 5.808], [6.198, 3.702, 10.585], [0.91, 6.389, 7.624], [9.268, 6.021, 11.805], [5.675, 0.015, 11.646], [0.956, 6.766, 6.025], [1.6, 7.059, 11.644], [6.154, 0.969, 7.89], [7.594, 1.298, 5.721], [10.492, 2.656, 8.434], [0.578, 3.699, 7.338], [8.011, 8.609, 10.21], [4.969, 2.678, 10.901], [1.545, 7.271, 10.023], [1.87, 10.196, 10.392], [9.18, 1.547, 6.06], [5.196, 10.061, 10.113], [6.654, 5.392, 6.315], [3.773, 3.6, 11.431], [2.368, 9.943, 11.911], [1.204, 1.643, 8.812], [1.329, 0.218, 12.984], [8.054, 6.775, 12.542], [5.433, 1.622, 12.008], [1.233, 3.54, 11.634], [7.882, 5.614, 7.32], [3.874, 9.891, 6.345], [2.011, 6.292, 8.81], [9.364, 9.798, 12.333], [6.454, 6.316, 9.966], [5.508, 2.968, 6.177], [0.148, 6.716, 12.243], [10.183, 0.298, 5.71], [0.75, 9.684, 6.274], [4.953, 0.424, 5.642], [7.85, 7.137, 9.609], [9.308, 1.839, 7.658], [2.463, 4.429, 11.095], [7.317, 0.384, 11.137], [2.592, 5.815, 11.917], [0.666, 5.363, 5.201], [6.073, 1.426, 6.324], [3.725, 6.947, 6.507], [9.153, 5.271, 6.476], [5.13, 4.514, 8.315], [2.229, 4.828, 9.514], [10.164, 3.23, 11.446], [10.303, 4.247, 6.017], [4.221, 5.457, 6.05], [9.882, 3.163, 9.848], [0.797, 0.108, 9.249], [6.089, 9.344, 12.755], [6.324, 4.771, 9.409], [3.804, 10.355, 7.909], [9.856, 1.885, 12.311], [2.442, 7.147, 5.571], [4.506, 8.368, 6.27], [0.769, 9.697, 7.907], [0.193, 8.203, 5.808], [8.593, 9.989, 10.85], [9.796, 0.045, 9.898], [7.91, 7.113, 7.971], [4.909, 0.551, 8.858], [2.156, 8.387, 12.33], [7.689, 4.542, 8.541], [4.432, 1.944, 9.551], [3.37, 6.848, 8.103], [3.84, 10.326, 12.353], [9.084, 6.269, 10.208], [10.222, 0.49, 13.038], [0.916, 6.593, 24.36], [0.908, 2.59, 22.792], [0.916, 5.116, 22.976], [4.414, 1.339, 24.372], [9.526, 1.317, 20.574], [1.728, 2.139, 17.646], [2.666, 5.442, 24.792], [0.671, 2.329, 20.67], [9.718, 3.8, 21.234], [9.606, 8.959, 21.085], [6.164, 4.002, 23.266], [6.166, 0.19, 24.799], [0.912, 1.336, 24.372], [7.912, 10.369, 22.978], [6.944, 1.102, 19.879], [2.44, 3.786, 21.06], [6.385, 6.617, 20.614], [1.324, 3.847, 16.348], [6.969, 7.868, 13.67], [4.615, 3.434, 17.067], [7.914, 6.592, 24.363], [4.411, 7.839, 22.785], [0.914, 10.371, 22.971], [7.057, 5.551, 19.024], [2.663, 2.632, 24.746], [7.909, 2.592, 22.786], [1.658, 1.19, 19.352], [8.49, 8.171, 17.066], [6.167, 7.882, 24.74], [7.913, 1.34, 24.37], [4.415, 10.367, 22.983], [2.664, 4.0, 23.27], [0.618, 6.332, 20.323], [4.595, 1.954, 19.889], [3.448, 1.89, 16.6], [8.419, 7.194, 19.048], [6.164, 9.254, 23.268], [9.663, 9.256, 23.256], [8.115, 2.701, 20.654], [1.828, 5.068, 19.478], [1.26, 8.28, 18.561], [4.415, 6.586, 24.367], [2.658, 7.885, 24.737], [9.656, 2.636, 24.748], [7.91, 7.842, 22.778], [0.893, 8.202, 20.569], [4.755, 7.996, 18.649], [9.665, 5.447, 24.79], [4.413, 5.116, 22.977], [8.166, 3.978, 19.024], [9.664, 7.887, 24.727], [4.484, 7.691, 20.674], [4.411, 2.588, 22.787], [2.663, 9.253, 23.262], [8.253, 5.184, 15.01], [3.601, 5.926, 20.25], [3.118, 3.677, 18.492], [6.05, 9.095, 21.118], [7.747, 8.184, 20.68], [9.665, 0.192, 24.788], [6.164, 5.44, 24.791], [2.76, 8.774, 21.067], [10.263, 7.176, 16.889], [4.431, 3.884, 20.386], [2.66, 0.19, 24.791], [5.37, 4.582, 18.662], [7.914, 5.119, 22.975], [0.916, 7.841, 22.774], [6.161, 2.633, 24.741], [9.662, 4.004, 23.271], [6.294, 3.865, 21.119], [0.597, 3.562, 18.951], [7.935, 8.413, 15.241], [6.9, 5.461, 15.581], [1.231, 7.588, 17.188], [2.095, 5.115, 15.934], [7.212, 6.219, 16.998], [4.957, 10.397, 18.76], [5.424, 9.148, 17.888], [6.023, 6.401, 14.734], [9.532, 9.91, 16.887], [1.254, 0.49, 16.279], [1.88, 6.077, 17.444], [9.28, 4.426, 12.073], [10.226, 0.567, 16.169], [9.807, 0.565, 14.655], [1.983, 8.313, 16.154], [1.467, 5.884, 14.872], [6.181, 4.17, 15.959], [3.586, 4.855, 15.956], [9.48, 4.241, 16.874], [9.932, 1.887, 16.874], [6.95, 9.087, 18.147], [3.234, 10.185, 15.059], [5.963, 1.968, 17.756], [5.047, 9.293, 16.464], [5.68, 1.267, 19.07]]}, "structure_after_r2SCAN": {"cell_angstrom": [10.5, 10.5, 30.0], "elements": "O Si O O O Si Si Si Si O O Si O O Si O O Si O O O Si O O O O O Si Si Si O O O O O Si O Si O Si O O O Si Si O O O Si Si O O Si O Si O O O O O O Si O O Si O O O O O O Si Hf O O Hf O Hf O Hf O O Hf O Hf O O O O O Hf Hf Hf O O Hf O O O Hf O Hf O Hf O O O O Hf Hf Hf Hf O Hf O O O Hf O O O O O Hf O Hf O O O O Hf O O O O Hf O O O O O Hf O O O P P P O O P O O O O O P O O O O O Sr O O Sr O O P", "tags": "0001011010000111101011011110001101000101110000011001111010000110010101112222112111222211111122212211222211112211122221122121221111122111212222111111111111111111111111111", "positions_angstrom": [[9.705, 2.914, 5.283], [5.353, 4.503, 6.694], [2.316, 9.972, 5.808], [6.144, 3.771, 10.603], [0.91, 6.389, 7.624], [9.316, 6.105, 11.753], [5.725, 0.119, 11.596], [0.956, 6.766, 6.025], [1.674, 7.069, 11.624], [6.154, 0.969, 7.89], [7.594, 1.298, 5.721], [10.492, 2.656, 8.434], [0.578, 3.699, 7.338], [8.016, 8.676, 10.158], [4.948, 2.717, 10.89], [1.545, 7.276, 10.009], [2.022, 10.137, 10.246], [9.18, 1.547, 6.06], [5.25, 10.068, 10.102], [6.654, 5.392, 6.315], [3.688, 3.527, 11.438], [2.417, 9.948, 11.798], [1.204, 1.643, 8.812], [1.3, 0.281, 12.687], [8.142, 7.013, 12.375], [5.476, 1.7, 12.016], [1.161, 3.673, 11.672], [7.882, 5.614, 7.32], [3.874, 9.891, 6.345], [2.011, 6.292, 8.81], [9.212, 9.871, 12.399], [6.494, 6.34, 9.968], [5.508, 2.968, 6.177], [0.236, 6.681, 12.236], [10.183, 0.298, 5.71], [0.75, 9.684, 6.274], [4.953, 0.424, 5.642], [7.878, 7.171, 9.596], [9.308, 1.839, 7.658], [2.445, 4.444, 11.069], [7.345, 0.492, 11.02], [2.71, 5.848, 11.82], [0.666, 5.363, 5.201], [6.073, 1.426, 6.324], [3.725, 6.947, 6.507], [9.153, 5.271, 6.476], [5.13, 4.514, 8.315], [2.208, 4.811, 9.487], [10.11, 3.315, 11.421], [10.303, 4.247, 6.017], [4.221, 5.457, 6.05], [9.879, 3.195, 9.827], [0.866, 0.101, 9.23], [6.165, 9.638, 12.861], [6.324, 4.804, 9.402], [3.804, 10.355, 7.909], [9.789, 1.959, 12.27], [2.442, 7.147, 5.571], [4.506, 8.368, 6.27], [0.769, 9.697, 7.907], [0.193, 8.203, 5.808], [8.595, 10.05, 10.793], [9.91, 0.049, 9.994], [7.91, 7.113, 7.971], [4.909, 0.551, 8.858], [2.211, 8.419, 12.274], [7.689, 4.542, 8.541], [4.436, 1.938, 9.56], [3.37, 6.848, 8.103], [3.876, 10.392, 12.236], [9.164, 6.349, 10.152], [10.245, 0.568, 12.944], [1.588, 6.962, 23.835], [1.58, 2.96, 22.266], [1.588, 5.485, 22.451], [5.086, 1.708, 23.847], [10.279, 1.62, 20.097], [2.432, 2.431, 17.174], [3.338, 5.812, 24.267], [1.392, 2.695, 20.166], [10.377, 4.133, 20.711], [10.278, 9.302, 20.562], [6.835, 4.371, 22.741], [6.838, 0.56, 24.273], [1.584, 1.705, 23.846], [8.584, 10.739, 22.452], [7.696, 1.358, 19.306], [3.137, 4.126, 20.552], [7.028, 7.008, 20.151], [1.982, 4.107, 15.864], [7.506, 8.371, 13.572], [5.314, 3.745, 16.547], [8.586, 6.961, 23.837], [5.082, 8.209, 22.259], [1.586, 10.74, 22.445], [7.789, 5.729, 18.745], [3.335, 3.002, 24.221], [8.581, 2.962, 22.261], [2.416, 1.535, 18.903], [9.296, 8.338, 16.794], [6.838, 8.251, 24.214], [8.585, 1.71, 23.845], [5.087, 10.736, 22.458], [3.336, 4.37, 22.745], [1.362, 6.647, 19.88], [5.376, 2.253, 19.35], [4.146, 2.171, 16.13], [9.222, 7.34, 18.737], [6.836, 9.623, 22.742], [10.335, 9.626, 22.731], [8.836, 2.932, 20.152], [2.542, 5.43, 18.952], [2.097, 8.518, 18.087], [5.086, 6.956, 23.842], [3.33, 8.254, 24.212], [10.328, 3.006, 24.223], [8.582, 8.211, 22.252], [1.564, 8.526, 20.07], [5.387, 8.32, 18.132], [10.337, 5.816, 24.265], [5.085, 5.485, 22.452], [8.868, 4.134, 18.513], [10.336, 8.257, 24.202], [5.151, 8.025, 20.168], [5.082, 2.958, 22.262], [3.334, 9.622, 22.737], [8.93, 5.66, 14.639], [4.322, 6.233, 19.723], [3.844, 3.982, 17.994], [6.682, 9.462, 20.614], [8.398, 8.568, 20.126], [10.337, 0.562, 24.263], [6.836, 5.81, 24.265], [3.42, 9.116, 20.567], [11.074, 7.465, 16.428], [5.114, 4.176, 19.842], [3.331, 0.56, 24.266], [6.097, 4.885, 18.148], [8.585, 5.489, 22.45], [1.588, 8.211, 22.248], [6.833, 3.002, 24.216], [10.334, 4.373, 22.746], [7.021, 4.291, 20.545], [1.322, 3.901, 18.459], [8.724, 8.723, 15.032], [7.589, 5.848, 15.276], [2.047, 7.855, 16.703], [2.756, 5.362, 15.427], [7.976, 6.449, 16.739], [5.713, 10.7, 18.182], [6.221, 9.393, 17.44], [6.643, 6.87, 14.643], [10.286, 10.125, 16.83], [1.878, 0.72, 15.843], [2.664, 6.334, 16.944], [9.188, 4.505, 12.007], [10.851, 0.761, 15.975], [10.117, 0.73, 14.592], [2.821, 8.573, 15.683], [2.076, 6.176, 14.437], [6.913, 4.5, 15.507], [4.24, 5.073, 15.375], [10.099, 4.422, 16.38], [10.652, 2.11, 16.665], [7.705, 9.238, 17.922], [4.07, 10.475, 14.716], [6.701, 2.275, 17.19], [6.053, 9.52, 15.972], [6.436, 1.565, 18.499]]}, "run_times": ["melt and quench of 2 cells with the learned potential PET-MAD, 64 runs (169 atoms): 3,320 to 8,867 s each on 4 vCPUs (AMD EPYC).", "r²SCAN relaxation, 127 runs (169 atoms): 142 to 1,340 s each on 16 vCPUs (AMD EPYC, Intel Xeon).", "HSE06 single point, 4 runs (169 atoms): 420 to 1,516 s each on 16 vCPUs (AMD EPYC, Intel Xeon)."]}